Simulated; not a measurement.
{"formula": "ZrRhAu", "space_group": "I4mm", "property": "orbital make-up of the electronic states", "method": {"name": "r²SCAN, with Löwdin's projections of the states", "program": "our DFT code", "known_error": "In our tests on 61 crystals, our DFT code and VASP agreed within 0.05 eV on a centre and 1 point on a share nine times in ten, but another choice of orbitals often changes a share by 10 to 60% of itself, and typically moves a centre by 0.1 eV, or by 0.3 for an early metal's d and 0.7 for a metal's p."}, "notes": ["Our DFT code projects the states on free atoms' orbitals, made orthogonal by Löwdin's method, and our own script averages over energy, so counts and shares are approximate.", "A shell's centre is the mean energy of the middle 80% of its filled states, over all its element's atoms, and its marks are the means around their 10% and 90% points. Its count includes its share of the bonds, so a formally empty shell has one too.", "Energies are from the Fermi level, and states are counted down to −12 eV, or −17 for Zr 4d. A shell may have gaps between its marks, so its centre is a mean and needn't be a level. Weight in a distant band can pull a mark far out, and the centre too.", "Densities of states are of both spins, and are converged to about 5%, except beside narrow peaks and in dips. Those at the Fermi level are averaged over about 0.1 eV, so beside a steep edge they take in its tail.", "The rest of the states lies in shells that aren't named, such as most elements' outer s, or in no orbital, as between the atoms. Most metals' empty p shells aren't projected on, so their neighbours' counts and shares take in part of that weight.", "These states are calculated without spin–orbit coupling, which would split Au 5d."], "values": {"filled_shells": {"Zr 4d": {"electrons_per_atom": 3.0, "centre_eV": -2.59, "lower_mark_eV": -5.6, "upper_mark_eV": -0.4}, "Rh 4d": {"electrons_per_atom": 8.4, "centre_eV": -2.13, "lower_mark_eV": -4.4, "upper_mark_eV": -0.9}, "Au 5d": {"electrons_per_atom": 9.6, "centre_eV": -4.87, "lower_mark_eV": -5.7, "upper_mark_eV": -2.6}}, "states_at_the_fermi_level_per_eV_per_atom": 0.69, "mean_states_per_eV_per_atom_in_ranges_from_the_fermi_level": {"−1.5 to 0 eV": 0.97, "−0.3 to 0 eV": 0.64, "0 to 0.3 eV": 0.43, "0 to 1.5 eV": 0.4}, "shares_at_the_fermi_level_percent": {"Rh 4d": 37, "Zr 4d": 35, "Au 5d": 2, "the rest": 26}, "states_at_the_fermi_level_per_eV_per_atom_of_its_element": {"Zr 4d": 0.71, "Rh 4d": 0.77, "Au 5d": 0.044}}, "structure": {"cell": {"a": 3.444, "c": 8.897}, "sites": [["Zr", "2a", 0, 0, 0], ["Rh", "2a", 0, 0, 0.3546], ["Au", "2a", 0, 0, 0.6756]], "relaxed_in": "r²SCAN", "starting_structure": "a calculated one from the Alexandria database"}, "ground_state": {"method": "r²SCAN", "program": "our DFT code", "energy_above_hull_meV_per_atom": 40, "magnetic_order": "none"}, "notes_on_the_results": {"notes": ["Within 1.5 eV of the Fermi level the density of states, per eV and atom and averaged over about 0.1 eV, is highest (1.95) at −1.45 eV. Within 1.5 eV of the Fermi level it is lowest (0.31) at +0.40 eV."]}, "run_times": {"this_property": ["Our DFT code, r²SCAN single point with density of states (3 atoms, 11×11×11 k-mesh, 20×20×20 k-mesh for the density of states): 36 s on 4 vCPUs (AMD EPYC)."]}}